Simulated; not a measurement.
{"material": "amorphous SiO₂/largely crystalline HfO₂ with an oxide layer of Ga", "family": "dipole layers between amorphous silica and largely crystalline hafnia", "design": {"dopant": "Ga", "codopant": null, "share": 50}, "added_cations_1e14_per_cm2": {"Ga": 7.26}, "method": "Learned potentials made this structure. NEP89 quenched the two films, and PET-MAD relaxed them, and then, with every mass set to 25 u, melted the middle of the stack at 5000 K, held it at 3200 K for 4.5 ps, cooled it to 1400 K in 9 ps and then to 100 K, and relaxed it. r²SCAN at 500 eV (PAW, Γ point, dipole correction) then relaxed it for up to 12 steps, towards 0.12 eV/Å. Atoms tagged 0 stayed where the potentials put them, and those tagged 2 moved as one body. The undoped stacks' and crystalline oxides' values were calculated beforehand in the DFT code, with the same PAW files. A threshold shift is the vacuum step of a blank, which is the same stack with a layer of HfO₂, less this stack's.", "check_against_measurements": "This method missed its check: for six elements, differences between mean shifts were 0.32 V off, where 0.25 was allowed and predicting no change gives 0.44. That supports a large change's direction, and not its size. The other quantities are unchecked. No measured shift was compared for Ga.", "limits": "There is no silicon channel, gate metal or fixed charge, and the layer was put at the interface by hand. The potentials have no explicit long-range electrostatics. PET-MAD's energies favour large dipoles more than r²SCAN's do, so it probably exaggerates differences between layers. The slab's free faces can set its gap. The melt's height is fixed by an assumed volume for each oxide, which the added thickness mostly repeats.", "note": "This is one small glass. Its step scatters from glass to glass by 0.6 to 1.2 V, depending on the layer, so only the mean of many is a prediction. A state's shares are as the DFT code divides it among the atoms, and another division would give other shares.", "zero_of_the_shifts": "The blank only adds HfO₂ to HfO₂, which should shift nothing, yet its vacuum step lies 0.26 ± 0.05 V from that of the stack with no layer, for an unknown cause. So the zero of these shifts is unsure by about that much, and those from the blank were mostly more negative than the measured ones.", "threshold_shift_of_all_cells_V": {"mean": 0.137, "standard_error": 0.067, "cells": 128, "mean_from_the_stack_with_no_layer": 0.402}, "r2SCAN": {"vacuum_step_hafnia_less_silica_eV": -1.67, "slab_gap_eV": 4.281, "highest_filled_state_shares": {"Si": 0.0, "O": 0.94, "Hf": 0.01, "Ga": 0.04}, "lowest_empty_state_shares": {"Si": 0.01, "O": 0.5, "Hf": 0.32, "Ga": 0.16}, "threshold_shift_V": -0.412, "largest_force_left_eV_per_angstrom": 0.115, "dopants": {"Ga": {"effective_coordination_number": 3.97, "oxygen_bond_angstrom": 1.86, "share_of_its_oxygens_on_Si": 0.28, "share_of_its_oxygens_on_Hf": 0.64}}, "Si_O_Si_bridges": 44, "oxygens_on_one_Si": 8, "O_O_bonds": 0}, "structure_from_the_learned_potentials": {"cell_angstrom": [10.5, 10.5, 29.0], "elements": "Si Si Si O O Si O Si O O O O O Si O Si O Si O O O Si O O Si O O O O O Si Si Si O Si Si O Si O O O O Si O Si O O O O O Si Si O O O Si Si O O O Si O O Si O O O O O O O O Hf O O O Hf O O O O O O O O O O O Hf Hf O O O O Hf O Hf Hf Hf Hf Hf O O O O Hf O Hf O Hf Hf O O O O Hf O O Hf O Hf Hf Hf O O Hf Hf O Hf Hf O O O O Hf O O O O O O O O O O Ga Ga O O Ga O O Ga Ga Ga O O Ga O O O Ga O O", "tags": "10000010011110101010001000001111110011000001101000111111111011110110100012221221221222211111122111212121121212221121112221122111221221211122122111111111111111111111", "positions_angstrom": [[6.243, 5.843, 12.746], [4.351, 6.326, 9.001], [2.448, 8.462, 8.152], [2.838, 4.144, 6.312], [7.627, 9.33, 5.454], [5.653, 1.527, 7.901], [5.272, 0.647, 9.17], [7.677, 0.293, 6.148], [6.146, 0.677, 6.582], [0.721, 6.578, 14.289], [0.994, 7.932, 12.078], [3.778, 6.123, 10.495], [6.757, 5.514, 14.263], [7.079, 5.138, 6.254], [7.244, 9.527, 10.992], [1.261, 4.443, 6.562], [1.804, 2.691, 14.669], [0.442, 7.311, 6.503], [4.691, 9.106, 10.784], [1.574, 8.473, 6.768], [0.241, 3.421, 5.76], [9.214, 2.897, 6.077], [9.448, 4.744, 9.813], [8.537, 1.519, 5.418], [8.112, 7.9, 6.084], [5.745, 7.101, 8.842], [7.882, 7.853, 7.705], [10.353, 6.924, 7.953], [9.763, 5.906, 12.204], [9.238, 0.018, 12.365], [0.566, 8.049, 10.521], [8.754, 10.122, 10.872], [8.681, 5.566, 11.033], [0.743, 6.442, 10.157], [7.291, 6.694, 8.694], [4.309, 4.074, 6.99], [4.024, 1.881, 13.111], [8.662, 0.989, 13.539], [3.362, 9.729, 8.5], [4.557, 2.524, 7.303], [8.149, 4.062, 5.693], [8.451, 0.153, 7.566], [8.473, 1.536, 8.435], [9.709, 8.903, 10.389], [4.105, 10.28, 9.828], [7.405, 5.312, 7.846], [1.545, 8.693, 9.467], [3.285, 7.091, 8.066], [7.002, 2.208, 8.504], [9.685, 7.836, 5.65], [5.954, 8.997, 11.846], [0.761, 6.43, 12.697], [8.07, 6.768, 10.094], [4.758, 5.141, 12.634], [9.9, 1.983, 13.92], [0.947, 1.557, 13.845], [3.013, 2.0, 11.801], [8.891, 0.946, 9.908], [2.049, 5.467, 12.4], [4.376, 4.826, 8.425], [3.436, 5.058, 11.674], [7.317, 5.054, 11.761], [3.238, 3.501, 11.203], [0.099, 5.576, 8.958], [0.984, 4.418, 8.181], [3.267, 0.846, 10.713], [5.651, 9.983, 13.088], [9.368, 2.627, 7.675], [1.514, 1.72, 12.336], [7.318, 6.586, 5.52], [1.026, 5.926, 5.924], [5.529, 4.662, 6.065], [1.168, 9.998, 19.504], [3.776, 6.461, 21.76], [6.264, 1.214, 23.519], [3.776, 9.96, 21.761], [6.31, 2.981, 19.467], [6.306, 6.461, 21.562], [1.059, 6.457, 21.583], [5.156, 4.847, 19.8], [6.263, 4.712, 23.516], [3.464, 1.207, 23.58], [5.148, 1.15, 19.897], [8.703, 8.209, 23.582], [1.018, 4.707, 23.539], [6.263, 8.217, 23.512], [9.033, 2.954, 21.768], [3.324, 4.127, 16.031], [6.387, 9.888, 19.316], [3.608, 8.275, 18.02], [5.118, 8.199, 19.882], [10.462, 4.718, 19.888], [4.839, 2.928, 18.056], [6.305, 9.968, 21.558], [2.315, 6.458, 23.162], [5.656, 2.479, 14.909], [1.345, 6.277, 19.482], [9.14, 4.716, 17.766], [10.151, 1.206, 22.062], [0.843, 6.997, 16.153], [7.556, 9.959, 23.147], [2.362, 8.181, 19.551], [1.06, 9.959, 21.582], [2.408, 1.216, 19.775], [2.517, 6.41, 17.651], [2.315, 2.956, 23.162], [9.949, 2.841, 18.11], [10.148, 4.706, 22.065], [7.639, 8.187, 19.754], [7.556, 6.458, 23.149], [2.315, 9.958, 23.163], [9.032, 9.957, 21.766], [0.384, 4.918, 16.455], [4.867, 9.938, 17.976], [6.308, 2.957, 21.56], [1.13, 2.933, 19.449], [10.386, 1.209, 20.014], [8.203, 0.178, 14.854], [7.556, 2.955, 23.148], [3.463, 8.208, 23.579], [4.894, 4.71, 22.043], [4.058, 4.887, 17.796], [6.482, 6.506, 19.418], [1.06, 2.952, 21.58], [3.779, 2.959, 21.764], [9.11, 8.267, 18.332], [3.708, 1.199, 18.21], [2.332, 10.089, 17.794], [4.893, 8.212, 22.041], [4.896, 1.21, 22.042], [5.09, 6.804, 17.836], [1.019, 8.209, 23.54], [8.702, 4.705, 23.58], [10.126, 10.12, 18.12], [10.149, 8.208, 22.064], [7.636, 4.492, 19.213], [10.386, 8.299, 19.967], [7.628, 9.563, 17.632], [1.02, 1.21, 23.539], [8.706, 1.205, 23.581], [2.501, 8.33, 16.078], [9.033, 6.458, 21.77], [3.462, 4.71, 23.577], [7.516, 1.328, 19.078], [3.628, 0.981, 16.028], [2.334, 10.16, 15.837], [9.226, 1.192, 18.508], [7.805, 6.556, 17.695], [9.662, 8.193, 16.227], [6.5, 6.563, 16.22], [6.634, 8.098, 15.383], [10.388, 6.607, 18.084], [5.808, 1.254, 13.433], [3.776, 2.543, 15.016], [6.706, 3.919, 15.29], [2.474, 4.549, 19.313], [6.138, 7.429, 12.334], [1.536, 3.578, 16.255], [1.194, 0.121, 14.54], [1.997, 2.456, 17.649], [5.736, 4.924, 16.537], [8.012, 9.174, 15.787], [7.435, 1.879, 12.97], [8.209, 3.928, 16.277]]}, "structure_after_r2SCAN": {"cell_angstrom": [10.5, 10.5, 29.0], "elements": "Si Si Si O O Si O Si O O O O O Si O Si O Si O O O Si O O Si O O O O O Si Si Si O Si Si O Si O O O O Si O Si O O O O O Si Si O O O Si Si O O O Si O O Si O O O O O O O O Hf O O O Hf O O O O O O O O O O O Hf Hf O O O O Hf O Hf Hf Hf Hf Hf O O O O Hf O Hf O Hf Hf O O O O Hf O O Hf O Hf Hf Hf O O Hf Hf O Hf Hf O O O O Hf O O O O O O O O O O Ga Ga O O Ga O O Ga Ga Ga O O Ga O O O Ga O O", "tags": "10000010011110101010001000001111110011000001101000111111111011110110100012221221221222211111122111212121121212221121112221122111221221211122122111111111111111111111", "positions_angstrom": [[6.204, 5.923, 12.726], [4.351, 6.326, 9.001], [2.448, 8.462, 8.152], [2.838, 4.144, 6.312], [7.627, 9.33, 5.454], [5.653, 1.527, 7.901], [5.269, 0.655, 9.172], [7.677, 0.293, 6.148], [6.146, 0.677, 6.582], [0.675, 6.635, 14.269], [0.992, 7.949, 12.061], [3.765, 6.165, 10.492], [6.694, 5.649, 14.258], [7.079, 5.138, 6.254], [7.214, 9.535, 10.947], [1.261, 4.443, 6.562], [1.669, 2.851, 14.561], [0.442, 7.311, 6.503], [4.641, 9.162, 10.798], [1.574, 8.473, 6.768], [0.241, 3.421, 5.76], [9.214, 2.897, 6.077], [9.434, 4.753, 9.817], [8.537, 1.519, 5.418], [8.112, 7.9, 6.084], [5.745, 7.101, 8.842], [7.882, 7.853, 7.705], [10.353, 6.924, 7.953], [9.747, 5.924, 12.201], [9.143, 0.067, 12.37], [0.55, 8.061, 10.508], [8.72, 10.137, 10.866], [8.664, 5.583, 11.034], [0.734, 6.446, 10.156], [7.291, 6.694, 8.694], [4.309, 4.074, 6.99], [3.911, 1.927, 13.066], [8.546, 1.118, 13.462], [3.362, 9.729, 8.5], [4.557, 2.524, 7.303], [8.149, 4.062, 5.693], [8.451, 0.153, 7.566], [8.473, 1.536, 8.435], [9.7, 8.927, 10.41], [4.076, 10.318, 9.818], [7.405, 5.312, 7.846], [1.528, 8.697, 9.452], [3.285, 7.091, 8.066], [7.002, 2.208, 8.504], [9.685, 7.836, 5.65], [5.922, 9.066, 11.83], [0.743, 6.454, 12.683], [8.073, 6.784, 10.089], [4.735, 5.187, 12.629], [9.78, 2.134, 13.788], [0.828, 1.713, 13.723], [2.944, 2.068, 11.728], [8.889, 0.96, 9.908], [2.035, 5.491, 12.41], [4.376, 4.826, 8.425], [3.418, 5.103, 11.665], [7.286, 5.112, 11.769], [3.223, 3.563, 11.149], [0.09, 5.575, 8.959], [0.984, 4.418, 8.181], [3.219, 0.907, 10.657], [5.656, 10.083, 13.055], [9.368, 2.627, 7.675], [1.422, 1.846, 12.223], [7.318, 6.586, 5.52], [1.026, 5.926, 5.924], [5.529, 4.662, 6.065], [0.955, 10.198, 19.421], [3.56, 6.664, 21.676], [6.047, 1.418, 23.436], [3.56, 10.164, 21.678], [6.107, 3.177, 19.389], [6.09, 6.665, 21.479], [0.842, 6.66, 21.5], [4.952, 5.04, 19.718], [6.046, 4.916, 23.433], [3.248, 1.41, 23.496], [4.937, 1.349, 19.816], [8.487, 8.412, 23.499], [0.802, 4.911, 23.456], [6.047, 8.421, 23.429], [8.817, 3.157, 21.684], [3.167, 4.291, 15.934], [6.179, 10.089, 19.225], [3.41, 8.46, 17.949], [4.899, 8.392, 19.794], [10.253, 4.919, 19.801], [4.629, 3.116, 17.987], [6.089, 10.171, 21.475], [2.099, 6.661, 23.079], [5.525, 2.627, 14.841], [1.151, 6.47, 19.409], [8.964, 4.906, 17.73], [9.934, 1.409, 21.979], [0.67, 7.175, 16.1], [7.34, 10.162, 23.064], [2.142, 8.381, 19.462], [0.844, 10.162, 21.498], [2.194, 1.41, 19.698], [2.332, 6.597, 17.581], [2.099, 3.16, 23.079], [9.753, 3.028, 18.06], [9.932, 4.909, 21.982], [7.424, 8.378, 19.677], [7.34, 6.662, 23.066], [2.099, 10.162, 23.08], [8.816, 10.16, 21.682], [0.225, 5.087, 16.445], [4.655, 10.129, 17.904], [6.092, 3.16, 21.476], [0.934, 3.129, 19.363], [10.167, 1.402, 19.936], [8.077, 0.385, 14.822], [7.34, 3.158, 23.065], [3.247, 8.411, 23.495], [4.678, 4.914, 21.96], [3.863, 5.07, 17.696], [6.266, 6.7, 19.336], [0.844, 3.156, 21.497], [3.562, 3.163, 21.68], [8.896, 8.456, 18.256], [3.504, 1.395, 18.135], [2.122, 10.286, 17.717], [4.677, 8.415, 21.958], [4.679, 1.414, 21.959], [4.891, 6.989, 17.749], [0.803, 8.413, 23.456], [8.486, 4.908, 23.497], [9.907, 10.313, 18.04], [9.933, 8.412, 21.981], [7.434, 4.678, 19.156], [10.165, 8.503, 19.886], [7.41, 9.749, 17.545], [0.803, 1.413, 23.456], [8.489, 1.408, 23.498], [2.308, 8.515, 16.017], [8.817, 6.661, 21.687], [3.246, 4.913, 23.494], [7.304, 1.524, 18.989], [3.464, 1.153, 15.964], [2.162, 10.342, 15.763], [9.017, 1.386, 18.426], [7.611, 6.734, 17.632], [9.466, 8.352, 16.139], [6.345, 6.724, 16.132], [6.461, 8.265, 15.302], [10.199, 6.815, 18.022], [5.715, 1.366, 13.391], [3.64, 2.698, 14.934], [6.561, 4.061, 15.281], [2.268, 4.743, 19.244], [6.092, 7.498, 12.311], [1.368, 3.756, 16.137], [1.068, 0.285, 14.429], [1.806, 2.656, 17.562], [5.569, 5.091, 16.487], [7.829, 9.351, 15.698], [7.322, 1.98, 12.855], [8.054, 4.06, 16.264]]}, "run_times": ["melt and quench of 2 cells with the learned potential PET-MAD, 64 runs (164 atoms): 2,658 to 6,344 s each on 4 vCPUs (AMD EPYC, Intel Xeon).", "r²SCAN relaxation, 128 runs (164 atoms): 89 to 1,094 s each on 16 vCPUs (AMD EPYC, Intel Xeon).", "HSE06 single point, 4 runs (164 atoms): 358 to 728 s each on 16 vCPUs (AMD EPYC, Intel Xeon)."]}